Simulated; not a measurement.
{"formula": "Ir2GeSb", "space_group": "Pmc2_1", "property": "Mössbauer parameters", "of": {"nucleus": "121Sb"}, "method": {"name": "r²SCAN", "program": "dft", "known_error": "In our tests its isomer shifts missed 16 measured ones by 0.5 mm/s on average, and its quadrupole couplings missed 83 measured ones of various elements, three of them Sb's, by 10% in the median."}, "notes": ["The parameters are for atoms at rest. Velocities are for the γ ray of 37.13 keV. The coupling is eQVzz, for the ground level's tabulated quadrupole moment Q of −543 mb (Stone, IAEA, INDC(NDS)-0833, 2021).", "The isomer shift is against InSb, from the density at the nucleus by a straight line that is fitted to the measured shifts of 16 sites. In our tests that line put InSb itself at +0.47 mm/s, and not at zero. How well it ranks similar crystals hasn't been tested.", "Spin–orbit coupling is left out, which can move the gradients at and beside Ir and Sb. In our tests it moved some heavy elements' by next to nothing, and Bi's in Bi₂Se₃ by over half.", "Where the asymmetry is near 1, the signs and Vzz's axis say little."], "values": {"sites": {"Sb": {"isomer_shift_mm_per_s": 2.3, "quadrupole_coupling_mm_per_s": 4.22, "Vzz_1e21_V_per_m2": -9.62, "asymmetry": 0.91, "Vzz_axis": "towards a neighbouring Ir"}}}, "structure": {"cell": {"a": 3.791, "b": 6.469, "c": 5.685}, "sites": [["Ir", "2a", 0, 0.0718, 0], ["Ir", "2b", 0.5, 0.469, 0.0233], ["Ge", "2a", 0, 0.3539, 0.7243], ["Sb", "2b", 0.5, 0.1612, 0.329]], "relaxed_in": "r²SCAN", "starting_structure": "a calculated one from the Open Quantum Materials Database"}, "ground_state": {"method": "r²SCAN", "program": "dft", "energy_above_hull_meV_per_atom": 42, "magnetic_order": "none"}, "notes_on_the_results": {"notes": ["By Löwdin's projections, Sb's valence shell holds 1.55 s and 3.22 p electrons, of which the p orbital along the axis of Vzz holds 1.12 electrons, and the two across it 1.05 each on average. These counts move charge from anions to cations, so they compare only between sites with like neighbours, and to about 0.03 electron. In our tests an imbalance of under 0.2 electron followed the gradient poorly. In a few test crystals an s electron was worth about −19 mm/s of shift, and a p electron +1."]}, "run_times": {"this_property": ["r²SCAN single point with electric field gradients, 2 runs (8 atoms): 21 s (1,344 k-points) and 33 s (2,700 k-points) on 16 vCPUs (AMD EPYC).", "r²SCAN single point (8 atoms, 648 k-points): 59 s on 4 vCPUs (AMD EPYC).", "Together these used 18 vCPU-minutes."]}}